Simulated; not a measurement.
{"formula": "YScZn2", "space_group": "P4/mmm", "property": "plasma frequency and Fermi velocity", "method": {"name": "r²SCAN", "program": "The DFT code and BoltzTraP2 26.3.1", "known_error": "In our tests on 28 metals, its plasma frequencies missed the measured ones by 13% in the median and were mostly too high, most of all in the magnets Fe and FeSn, at 1.7 and 2.6 times the measured."}, "notes": ["BoltzTraP2 interpolated the bands from 567 irreducible k-points. The sums over the Fermi surface are at 300 K, without spin–orbit coupling. The plasma frequency is Drude's, unscreened. All electrons are taken to have one mean free path λ, which isn't calculated. Correlations that make electrons heavier are left out."], "caution": "The crystal's structure or ground state is in some doubt; see the notes after the results.", "values": {"plasma_frequency_eV": 4.23, "rms_fermi_velocity_1e5_m_per_s": 4.07, "resistivity_times_mean_free_path_1e-16_ohm_m2": 12.1, "lowest_plasma_frequency_eV": 4.1, "highest_plasma_frequency_eV": 4.48, "resistivity_times_mean_free_path_along_best_axis_1e-16_ohm_m2": 11.1, "resistivity_times_mean_free_path_along_worst_axis_1e-16_ohm_m2": 12.7}, "structure": {"cell": {"a": 4.87, "c": 3.48}, "sites": [["Y", "1a", 0, 0, 0], ["Sc", "1c", 0.5, 0.5, 0], ["Zn", "2e", 0, 0.5, 0.5]], "relaxed_in": "r²SCAN", "starting_structure": "a calculated one from the Alexandria database"}, "ground_state": {"method": "r²SCAN", "program": "dft", "energy_above_hull_meV_per_atom": 36, "magnetic_order": "none"}, "notes_on_the_results": {"notes": ["The plasma frequency is 4.10 eV in the ab plane and 4.48 along c, with a root mean square of 4.23. On their own k-mesh, these sums have 0.86 states per eV and atom at the Fermi level.", "The resistivity times λ is 12.7 × 10⁻¹⁶ Ω m² in the ab plane and 11.1 along c, with a harmonic mean of 12.1.", "The remaining notes are on the crystal's structure and ground state.", "Another structure of this formula, one from the Materials Project in space group Fm-3m, lies 21 meV per atom below the crystal."]}, "run_times": {"this_property": ["r²SCAN single point with band energies, 5 runs (4 atoms, 504 k-points): from 9 s (bands at 100 k-points) to 18 s (bands at 320 k-points) on 4 vCPUs (Intel Xeon), summing to 69 s.", "BoltzTraP2, band interpolation and Boltzmann transport, 3 runs (4 atoms): from 4 s (5 bands, 100 irreducible k-points) to 6 s (6 bands, 567 irreducible k-points) on 4 vCPUs (AMD EPYC), summing to 14 s.", "Together these used 5.5 vCPU-minutes."]}}